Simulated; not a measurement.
{"formula": "PbEuBr4", "space_group": "R-3m", "property": "magnetic ground state among collinear orders", "method": {"name": "r²SCAN+rVV10", "program": "dft", "known_error": "On compounds whose moments are Eu's in our tests, it told rightly whether a magnet has a net moment or is an antiferromagnet in 40 of 65, gave a net moment to 25 of the 51 antiferromagnets, and gave moments to all 6 that have no magnetic order. Its competing phases and elements may have used any of our builds. Put on one zero, their energies agreed within 0.13 meV per atom in nine of ten, but about one magnetic run in fifty ended in another state."}, "notes": ["The moments are spins alone, and a site's is that within a sphere whose radius is about 0.4 of its atom's shortest bond.", "The values with spin–orbit coupling rest on a further run, with no atom moved and the spins started along c. All the others leave it out.", "r²SCAN can make the volume of a compound of divalent Eu 5% too small."], "caution": "Some of these results are doubtful; see the notes after them.", "values": {"magnetic_order": "ferromagnetic", "kind_of_order_is_decided_in_this_method": false, "net_moment_μB_per_formula_unit": 6.99, "magnetisation_T": 0.39, "site_moments_μB": {"Eu": 6.89}, "spin_polarisation_at_fermi_level_percent": null, "with_spin_orbit": {"sizes_of_spin_moments_μB": {"Eu": 6.84}, "net_spin_moment_μB_per_formula_unit": 6.94}, "without_it_on_the_same_k_points": {"sizes_of_spin_moments_μB": {"Eu": 6.89}, "net_spin_moment_μB_per_formula_unit": 6.99}}, "structure": {"cell": {"a": 4.434, "c": 74.494}, "sites": [["Pb", "3a", 0, 0, 0], ["Pb", "3b", 0, 0, 0.5], ["Eu", "6c", 0, 0, 0.0835], ["Br", "6c", 0, 0, 0.1888], ["Br", "6c", 0, 0, 0.2712], ["Br", "6c", 0, 0, 0.3555], ["Br", "6c", 0, 0, 0.4382]], "relaxed_in": "r²SCAN+rVV10", "starting_structure": "a calculated one, made by putting other elements into a structure from the Materials Project or the Crystallography Open Database and relaxing it with the learned potential PET-OMat"}, "ground_state": {"method": "r²SCAN+rVV10", "program": "dft", "energy_above_hull_meV_per_atom": 52}, "notes_on_the_results": {"notes": ["The magnetic order is undecided, since the lowest states are too close to rank with confidence. One of them has opposed spins and no net moment, and the values are for another.", "This is the lowest state found from 15 collinear starts. With the full k-points, and relaxed only where that promised a gain, the best other state, in which the share of Eu–Eu pairs that are opposed is none at 4.43 Å, all at 12.44 Å and all at 12.65 Å, lies within 0.1 meV per Eu of it.", "r²SCAN puts europium's filled 4f states too high, which often closes a gap, and then makes its magnetic order and spin polarisation unreliable. In that functional the crystal's electrons nearly fill whole bands, so the real one may well be a semiconductor.", "r²SCAN+rVV10 can choose the wrong magnetic order in a metal.", "No value is given for the spin polarisation at the Fermi level, since the states vary too steeply with energy there for an average to describe them."]}}